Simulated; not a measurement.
{"formula": "Ba(ClO4)2·3H2O", "space_group": "P6_3/m", "property": "Seebeck coefficient against doping and temperature", "of": {"carriers": "holes"}, "method": {"name": "Boltzmann equation at a constant relaxation time, on HSE06's bands with spin–orbit coupling, as our own script fitted them to its levels and r²SCAN's", "program": "The DFT code and BoltzTraP2 26.3.1", "known_error": "In our only tests with gaps over 1 eV in r²SCAN, on three oxides and TiCoSb, whose gaps reach 2.2 eV, it fell short of all 14 measured coefficients, typically by a third. Our checks add no k-points between the lines that a note describes, so a value can occasionally be off by several times what they show, above all where many bands cross near an edge, as in a supercell."}, "notes": ["Each mass is that of one parabolic band with as many holes and the same conductivity or Seebeck coefficient.", "The values without an axis are for grains of all orientations side by side.", "While one sign of carrier conducts, the coefficient depends on how the relaxation time changes with energy, and not on its length. The second set of values has scattering in proportion to the density of states, which in doped crystals missed measurements by more, nearly always falling short, and sometimes had the wrong sign.", "Doping only moves the Fermi level in the static crystal's bands, which is crude at 10²¹ per cm³. Phonon drag and polarons are left out, and whether the crystal can be so doped or so heated isn't calculated.", "The remaining notes are on the crystal's structure and ground state.", "The gap in r²SCAN is typically 20 to 30% too narrow, by our tests."], "caution": "Some of these results are doubtful; see the notes after them.", "structure": {"cell": {"a": 7.257, "c": 9.651}, "sites": [["Ba", "2b", 0, 0, 0], ["H", "6h", 0.0427, 0.3108, 0.25], ["H", "6h", 0.3991, 0.2004, 0.25], ["Cl", "4f", "1/3", "2/3", 0.0329], ["O", "4f", "1/3", "2/3", 0.6167], ["O", "6h", 0.2541, 0.0831, 0.25], ["O", "12i", 0.1762, 0.718, 0.0833]], "relaxed_in": "r²SCAN", "starting_structure": "a measured one from the Crystallography Open Database"}, "values": {"net_doping_per_cm3": [1e+18, 1e+19, 1e+20, 1e+21], "seebeck_coefficient_microvolt_per_K": {"300 K": [784, 586, 388, 192], "600 K": [833, 634, 436, 236], "900 K": [860, 662, 463, 263]}, "seebeck_coefficient_with_scattering_by_density_of_states_microvolt_per_K": {"300 K": [754, 556, 358, 160], "600 K": [810, 611, 413, 214], "900 K": [844, 646, 447, 248]}, "seebeck_coefficient_by_axis_microvolt_per_K": {"a": {"300 K": [776, 578, 381, 201], "600 K": [849, 651, 452, 255], "900 K": [875, 676, 478, 279]}, "c": {"300 K": [786, 587, 389, 191], "600 K": [830, 632, 433, 233], "900 K": [857, 659, 460, 260]}}, "conductivity_over_relaxation_time_1e18_per_ohm_m_s": {"300 K": [0.0032, 0.032, 0.32, 3.0], "600 K": [0.002, 0.02, 0.2, 1.9], "900 K": [0.0013, 0.013, 0.13, 1.3]}, "conductivity_over_relaxation_time_by_axis_1e18_per_ohm_m_s": {"a": {"300 K": [0.00068, 0.0068, 0.067, 0.59], "600 K": [0.00046, 0.0046, 0.046, 0.44], "900 K": [0.00033, 0.0033, 0.033, 0.31]}, "c": {"300 K": [0.0083, 0.083, 0.83, 7.8], "600 K": [0.0052, 0.052, 0.51, 4.8], "900 K": [0.0034, 0.034, 0.34, 3.2]}}, "fermi_level_below_the_valence_band_top_eV": {"300 K": [-0.18, -0.12, -0.06, 0.0], "600 K": [-0.42, -0.3, -0.18, -0.06], "900 K": [-0.67, -0.49, -0.32, -0.13]}, "conductivity_mass_in_electron_masses": {"300 K": [8.7, 8.7, 8.8, 9.4], "600 K": [14, 14, 14, 15], "900 K": [21, 21, 21, 22]}, "seebeck_mass_in_electron_masses": {"300 K": [9.5, 9.5, 9.5, 9.0], "600 K": [6.9, 6.9, 6.9, 6.5], "900 K": [5.7, 5.7, 5.7, 5.4]}, "highest_power_factor_over_relaxation_time_1e10_W_per_m_K2_s": {"300 K": 11, "600 K": 11, "900 K": 8.8}, "doping_at_that_power_factor_per_cm3": {"300 K": 1e+21, "600 K": 1e+21, "900 K": 1e+21}, "seebeck_coefficient_at_that_power_factor_microvolt_per_K": {"300 K": 192, "600 K": 236, "900 K": 263}, "gap_of_these_bands_eV": 7.71}, "ground_state": {"method": "r²SCAN", "program": "dft", "energy_above_hull_meV_per_atom": 47, "magnetic_order": "none"}, "notes_on_the_results": {"notes": ["The holes are so heavy that they may hop rather than move in bands, which the calculation assumes.", "The bands are r²SCAN's, corrected by a fit to HSE06's own levels at 36 k-points. Near the edges the fit misses a point that is left out of it by about 1 meV, on average.", "The bands have a gap of 7.71 eV, against a gap of 6.44 eV in r²SCAN with spin–orbit coupling.", "Within 0.3 eV of their top, the valence bands have maxima at M (3 valleys), at K (2 valleys, 0.05 eV lower), at K (2 valleys, 0.07 eV lower), at M (one valley, 0.14 eV lower) and further off at other points. Valleys with a barrier of under 15 meV between them count as one. Where two bands cross, the interpolation can make the crossing look like a valley.", "The sums count the calculated bands' states within 1.2 eV of the band edges, with BoltzTraP2's limit on the Fermi function's argument (fd._FD_XMAX) set to 60. For the second set, our script finds the mean squared velocity at each energy in bins of 0.005 meV, on up to eight randomly shifted k-meshes.", "BoltzTraP2 interpolated the bands from 99 k-points that symmetry leaves distinct, and misses further points near the edges by about 1 meV. The crystal's lattice planes lie up to 9.7 Å apart, so each k-point near a band edge was put on a line of 16 across the zone, at right angles to those planes. As a check, the sums were repeated with lines of half as many, and with a Fourier series that is smoother from one line to the next, each time with other random shifts. That changes the given tables of Seebeck coefficients and conductivities by 4% or less, with a coefficient's size taken as at least 86 μV/K and at most 500.", "The highest power factor is sought among the dopings of 10¹⁷ to 10²¹ per cm³ that give the coefficient the carriers' own sign, and leave the Fermi level within 0.5 eV of the gap. At 300, 600 and 900 K it is still rising at one of those limits."]}, "run_times": {"this_property": ["r²SCAN+SOC single point with band energies, 5 runs (40 atoms, 48 k-points): from 17 s (bands at 4 k-points) to 73 s (bands at 44 k-points) on 16 vCPUs (Intel Xeon), summing to 2.7 min.", "Gaussian-process model of a hybrid's correction to the bands, 3 runs: 2 s each on 4 vCPUs (AMD EPYC), summing to 6 s.", "HSE06+SOC single point with band energies, 5 runs (40 atoms, 18 k-points, bands at 6 k-points, light settings): 2.8 to 6.4 min each on 32 vCPUs (Intel Xeon), summing to 20 min.", "r²SCAN+SOC single point with band energies (40 atoms, 48 k-points, bands at 71 k-points): 3.9 min on 16 vCPUs (Intel Xeon).", "BoltzTraP2, band interpolation and Boltzmann transport, 3 runs (40 atoms, 23 bands): from 14 s (99 irreducible k-points) to 16 s (63 irreducible k-points) on 4 vCPUs (AMD EPYC), summing to 46 s.", "BoltzTraP2, band interpolation and search for valleys (40 atoms, 23 bands, 34 irreducible k-points): 3 s on 4 vCPUs (AMD EPYC).", "Together these used 13 vCPU-hours."]}}